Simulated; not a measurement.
{"formula": "CsH6I3", "space_group": "P-1", "property": "orbital make-up of the electronic states", "method": {"name": "r²SCAN+rVV10, with Löwdin's projections of the states", "program": "our DFT code", "known_error": "In our tests on 61 crystals, our DFT code and VASP agreed within 0.05 eV on a centre and 1 point on a share nine times in ten, but another choice of orbitals often changes a share by 10 to 60% of itself, and typically moves a centre by 0.1 eV, or by 0.3 for an early metal's d and 0.7 for a metal's p."}, "notes": ["Our DFT code projects the states on free atoms' orbitals, made orthogonal by Löwdin's method, and our own script averages over energy, so counts and shares are approximate.", "A shell's centre is the mean energy of the middle 80% of its filled states, over all its element's atoms, and its marks are the means around their 10% and 90% points. Its count includes its share of the bonds, so a formally empty shell has one too.", "Energies are from the valence-band top, and states are counted down to −12 eV, or −17 for Cs 5p and I 5p. A shell may have gaps between its marks, so its centre is a mean and needn't be a level. Weight in a distant band can pull a mark far out, and the centre too.", "The shares of the highest filled and the lowest empty state are means over any states that are degenerate with them. Those within 0.3 eV can differ, since a flatter band nearby can outweigh that state.", "The rest of the states lies in shells that aren't named, such as most elements' outer s, or in no orbital, as between the atoms. Most metals' empty p shells aren't projected on, so their neighbours' counts and shares take in part of that weight.", "The empty d shell of Cs isn't projected on, so the other atoms' shares take in part of that weight.", "These states are calculated without spin–orbit coupling, which would split Cs 5p and I 5p.", "The remaining notes are on the crystal's structure and ground state.", "The gap in r²SCAN+rVV10 is typically 20 to 30% too narrow, by our tests.", "With spin–orbit coupling a gap in r²SCAN+rVV10 is usually too narrow, so it needn't be nearer the real one than the gap without."], "values": {"filled_shells": {"Cs 5p": {"electrons_per_atom": 6.0, "centre_eV": -7.17, "lower_mark_eV": -7.2, "upper_mark_eV": -7.0}, "H 1s": {"electrons_per_atom": 1.0, "centre_eV": -4.79, "lower_mark_eV": -8.4, "upper_mark_eV": -4.0}, "I 5p": {"electrons_per_atom": 5.3, "centre_eV": -0.83, "lower_mark_eV": -3.6, "upper_mark_eV": -0.1}}, "shares_within_0.3_eV_of_the_valence_band_top_percent": {"I 5p": 99, "the rest": 1}, "shares_within_0.3_eV_of_the_conduction_band_bottom_percent": {"H 1s": 37, "I 5p": 30, "the rest": 33}, "shares_of_the_highest_filled_state_percent": {"I 5p": 99}, "shares_of_the_lowest_empty_state_percent": {"H 1s": 41, "I 5p": 31, "the rest": 28}}, "structure": {"cell": {"a": 7.898, "b": 8.245, "c": 8.275, "alpha": 82.98, "beta": 86.87, "gamma": 86.93}, "sites": [["Cs", "1a", 0, 0, 0], ["Cs", "1h", 0.5, 0.5, 0.5], ["H", "2i", 0.0668, 0.4184, 0.2536], ["H", "2i", 0.1649, 0.7591, 0.4935], ["H", "2i", 0.2215, 0.8265, 0.461], ["H", "2i", 0.2761, 0.0356, 0.6728], ["H", "2i", 0.3331, 0.0026, 0.7395], ["H", "2i", 0.4329, 0.246, 0.081], ["I", "2i", 0.0907, 0.4269, 0.7668], ["I", "2i", 0.2503, 0.2096, 0.2902], ["I", "2i", 0.4107, 0.7344, 0.0744]], "relaxed_in": "r²SCAN+rVV10", "starting_structure": "a calculated one from the Alexandria database"}, "ground_state": {"method": "r²SCAN+rVV10", "program": "our DFT code", "energy_above_hull_meV_per_atom": 42, "magnetic_order": "none"}, "notes_on_the_results": {"notes": ["The highest energy at which Cs 5p holds most of the states is −7.01 eV, and the next band begins 1.80 eV above that.", "The remaining notes are on the crystal's structure and ground state.", "The crystal's structure is within 0.1 Å of space group C2/c."]}, "run_times": {"this_property": ["Our DFT code, r²SCAN+rVV10 single point with density of states (20 atoms, 36 k-points, 7×7×7 k-mesh for the density of states): 95 s on 16 vCPUs (Intel Xeon)."]}}